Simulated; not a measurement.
{"formula": "ScHf2", "space_group": "C2/c", "property": "relaxed structure and formation energy", "method": {"name": "r²SCAN", "program": "dft", "known_error": "On alloys and other crystals with few anions or none in our tests, it missed measured formation enthalpies by 0.05 eV per atom and volumes by 1.5% on average. Its competing phases and elements may have used any of our builds. Put on one zero, their energies agreed within 0.13 meV per atom in nine of ten, but about one magnetic run in fifty ended in another state."}, "notes": ["A learned potential took the relaxation's first steps, and DFT finished it. No distortion of lower symmetry was looked for, except any that an order of spins or orbitals brings, so the crystal may be unstable against one.", "The values with spin–orbit coupling rest on a further run, with no atom moved. All the others leave it out.", "The hull is built from a list of measured and predicted phases of these elements, in the same method. Most of those were relaxed by a learned potential and then loosely by DFT, which in a few left the potential's cell as it was.", "In our tests the cohesive energies of 22 transition metals missed by 0.4 eV per atom on average, and a compound carries its elements' errors in proportion.", "The states at the Fermi level are averaged over about 0.1 eV.", "The formation energy is relative to hcp Sc (ferromagnetic in r²SCAN, unlike the real metal; the moments lower that metal by about 40 meV per Sc atom) and hcp Hf.", "Our list of phases has no other structure of this formula, so none was compared."], "values": {"formation_energy_eV_per_atom": 0.004, "energy_above_hull_meV_per_atom": 9, "cohesive_energy_eV_per_atom": 5.58, "band_gap_eV": 0.0, "states_at_fermi_level_per_eV_per_atom": 0.79, "unenhanced_sommerfeld_coefficient_mJ_per_K2_per_mol_of_atoms": 1.86, "density_g_per_cm3": 9.75, "volume_Å3_per_atom": 22.82, "magnetic_order": "none", "formation_energy_with_spin_orbit_eV_per_atom": 0.003, "band_gap_with_spin_orbit_eV": 0.0, "states_at_fermi_level_with_spin_orbit_per_eV_per_atom": 0.79, "dimensions_of_bonding": 3, "is_polar": false, "nearest_neighbours_Å": {"Hf–Hf": 3.11, "Sc–Hf": 3.14}, "neighbours": {"Sc": "10 Hf at 3.14 to 3.27 Å and 2 Sc at 3.15 Å [anticuboctahedron]", "Hf": "7 Hf at 3.11 to 3.27 Å and 5 Sc at 3.14 to 3.27 Å [anticuboctahedron]"}, "lowest_mixture_of_other_formulas": [{"formula": "ScHf5", "space_group": "P-62m", "share_of_atoms": 0.8, "formation_energy_eV_per_atom": -0.006, "structure_is_from": "the Materials Project"}, {"formula": "Sc", "share_of_atoms": 0.2}], "energy_above_that_mixture_meV_per_atom": 9}, "structure": {"cell": {"a": 9.699, "b": 5.605, "c": 5.968, "beta": 122.42}, "sites": [["Sc", "4e", 0, 0.0887, 0.25], ["Hf", "8f", 0.1653, 0.4212, 0.7562]], "relaxed_in": "r²SCAN", "before_relaxation": {"source": "a calculated one from the Alexandria database", "space_group": "C2/c", "cell": {"a": 9.675, "b": 5.6, "c": 5.965, "beta": 122.37}, "sites": [["Sc", "4e", 0, 0.0883, 0.25], ["Hf", "8f", 0.1652, 0.4204, 0.755]]}}, "notes_on_the_results": {"notes": ["The relaxed crystal is itself among the listed phases, one from Alexandria.", "No lower state came from starting with parallel or opposed spins."]}, "run_times": {"relaxation_and_ground_state": ["The learned potential PET-MAD, first guess at the structure, which DFT may not use (6 atoms): 10 s on 4 vCPUs (Intel Xeon).", "r²SCAN single point, 8 runs (6 atoms): from 13 s (4×4×4 k-mesh, spin-polarised) to 39 s (288 k-points, spin-polarised, light settings) on 4 vCPUs (AMD EPYC), summing to 3.0 min.", "r²SCAN single point, 4 runs (12 atoms, 144 k-points, spin-polarised, light settings): 15 to 33 s each on 16 vCPUs (AMD EPYC), summing to 91 s.", "r²SCAN relaxation (6 atoms, 300 k-points, 5 steps): 6 s on 16 vCPUs (AMD EPYC).", "r²SCAN single point with band energies (6 atoms, 336 k-points, bands at 453 k-points): 13 s on 16 vCPUs (AMD EPYC).", "r²SCAN single point with density of states (6 atoms, 5×5×5 k-mesh, 10×10×10 k-mesh for the density of states): 9 s on 16 vCPUs (AMD EPYC).", "r²SCAN+SOC single point with density of states (6 atoms, 5×5×5 k-mesh, 10×10×10 k-mesh for the density of states): 26 s on 16 vCPUs (AMD EPYC).", "Together these used 51 vCPU-minutes."]}}